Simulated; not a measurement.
{"formula": "Ti10RhSb5", "space_group": "I422", "property": "optical response and colour of a metal", "method": {"name": "r²SCAN", "program": "dft", "known_error": "In our tests on 21 metals, its reflectance near 633 nm missed the measured one by 4 percentage points in the median, but by 19 to 28 in copper, TiN and AuAl₂, and in an earlier test by 38 in VN."}, "notes": ["The spectrum is that of independent particles, without local fields or spin–orbit coupling. The free electrons' damping isn't calculated, but taken as 0.1 eV. The transitions between bands are smeared by 0.1 eV, and their lifetimes, which would smooth peaks and dips, are left out.", "A reflectance is a flat surface's at normal incidence, and the colour is that of its mirror reflection in daylight. They and ε are means over polarisations. The film is free-standing and has that mean ε, and the sunlight is AM1.5G. The sphere is far smaller than the wavelength, and a value for a range is a mean over photon energy.", "The lowest plasmon is taken as the first energy at which ε₁ rises through zero with an ε₂ under 2, or under 5 if that zero is sharp. The strongest peak of energy loss can lie far higher. Over 8 eV ε₁ often grazes zero, so the plasmon can be many eV wide, and another zero could have counted. Its energy hasn't been tested against measurement."], "structure": {"cell": {"a": 10.472, "c": 5.268}, "sites": [["Ti", "4c", 0, 0.5, 0], ["Ti", "16k", 0.0763, 0.2214, 0.7554], ["Rh", "2a", 0, 0, 0], ["Sb", "2b", 0, 0, 0.5], ["Sb", "8j", 0.3368, 0.8368, 0.25]], "relaxed_in": "r²SCAN", "starting_structure": "a calculated one, made by putting other elements into a structure from the Materials Project or the Crystallography Open Database and relaxing it with the learned potential PET-OMat"}, "values": {"unscreened_plasma_energy_of_free_electrons_eV": 2.0, "least_unscreened_plasma_energy_over_polarisations_eV": 1.28, "polarisation_of_plasmon_and_onset": "along c", "lowest_plasmon_eV": 17.74, "interband_onset_eV": null, "reflectance_percent": {"450 nm": 45, "550 nm": 42, "633 nm": 48, "650 nm": 49}, "permittivity_at_633_nm": {"ε1": -0.21, "ε2": 14}, "interband_ε2": {"0.5 eV": 79, "0.75 eV": 61, "1 eV": 41, "1.25 eV": 33, "1.5 eV": 22, "2 eV": 13, "3 eV": 14, "5 eV": 9.4}, "plasmonic_quality_−ε1/ε2_at_633_nm": 0.02, "colour_CIELAB": {"L*": 72, "a*": 5, "b*": -1, "C*": 5}, "sunlight_absorbed_by_an_opaque_piece_percent": 45, "daylight_through_a_10_nm_film_percent": 34, "width_of_hyperbolic_range_eV": 0.0, "absorption_of_a_small_sphere_in_water_um2_per_um3": {"400 to 700 nm": 16, "700 to 1350 nm": 5.8}, "mean_interband_ε2_from_800_to_2500_nm": 45}, "ground_state": {"method": "r²SCAN", "program": "dft", "energy_above_hull_meV_per_atom": 8, "magnetic_order": "none"}, "notes_on_the_results": {"notes": ["The free electrons' plasma energy is 2.00 eV (1.3 across c and 3.0 along c). The plasmon is given for light polarised along c, where the crystal conducts best. That polarisation's ε₁ first rises through zero at 2.11 eV, but with an ε₂ of 12 that is too damped to count as a plasmon. The lowest zero that is sharp, or has little loss, is the plasmon at 17.74 eV.", "For light polarised along c, the ε₂ of the transitions between bands is already over 1 at 0.3 eV, the lowest energy that is looked at, so no onset is given. A clear window, in which it stays under 1 just above the plasmon, is looked for only where the plasmon lies under 5 eV.", "At 633 nm, by axis, ε is 0.84 + 14i across c and −2.3 + 13i along c. Depending on the polarisation, it reflects 46% across c and 51% along c, a contrast of 4 points by the unrounded values.", "The absorption of a small sphere of it in water has no strong, clear peak between 0.5 and 5 eV, but rises to 52 μm² per μm³ by 5 eV. The sphere's plasmon needs ε₁ near −3.5 and a small ε₂.", "From 5.20 eV to 6.17 eV, ε₁ is negative for one polarisation and positive for another, and that is the widest of several such stretches. But to count as hyperbolic it has to be larger in size than ε₂ in both, and no such range is 0.05 eV wide. Within that stretch it comes nearest at 5.64 eV, where ε is 0.76 + 8.2i across c and −0.75 + 8.1i along c."]}, "run_times": {"this_property": ["r²SCAN single point with independent-particle optics (16 atoms, 256 k-points, 128-point k-mesh for the optics, 247 bands, k·p interpolation between the k-points): 3.7 min on 4 vCPUs (AMD EPYC)."]}}